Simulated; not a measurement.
{"formula": "Na2SnGe2O6(OH)2", "space_group": "P-1", "property": "electric field gradients and quadrupole couplings", "method": {"name": "r²SCAN", "program": "dft", "known_error": "In our tests on 74 crystals, 83 quadrupole couplings of various elements lay typically 10% from the measured ones, and within 25% four times in five, though small ones can be far off."}, "notes": ["The gradients are for atoms at rest. Vzz is the tensor's principal value of largest size. A coupling is the size of eQVzz/h, for the isotope's tabulated quadrupole moment Q (Stone, IAEA, INDC(NDS)-0833, 2021). A site's number counts its element's sites in the structure's order.", "Spin–orbit coupling is left out, which can move the gradients at and beside Sn. In our tests it moved some heavy elements' by next to nothing, and Bi's in Bi₂Se₃ by over half.", "Our tests had no ²H. Where water or a CH₃, NH₃ or NH₄ group turns, a measured coupling is an average, and can be far smaller.", "The remaining notes are on the crystal's structure and ground state.", "The gap in r²SCAN is typically 20 to 30% too narrow, by our tests."], "caution": "Some of these results are doubtful; see the notes after them.", "values": {"sites": {"Na1": {"Vzz_1e21_V_per_m2": 0.86, "asymmetry": 0.62, "Vzz_axis": "at 87° to its shortest bond (to O)", "isotope": "23Na", "quadrupole_coupling_size_MHz": 2.16, "highest_NQR_line_MHz": 1.15}, "Na2": {"Vzz_1e21_V_per_m2": -0.77, "asymmetry": 0.34, "Vzz_axis": "at 69° to its shortest bond (to O)", "isotope": "23Na", "quadrupole_coupling_size_MHz": 1.94, "highest_NQR_line_MHz": 0.989}, "Sn1": {"Vzz_1e21_V_per_m2": 4.9, "asymmetry": 0.66}, "Sn2": {"Vzz_1e21_V_per_m2": 4.98, "asymmetry": 0.81}, "Ge1": {"Vzz_1e21_V_per_m2": -7.36, "asymmetry": 0.58, "isotope": "73Ge", "quadrupole_coupling_size_MHz": 34.9, "highest_NQR_line_MHz": 5.65}, "Ge2": {"Vzz_1e21_V_per_m2": -7.48, "asymmetry": 0.34, "isotope": "73Ge", "quadrupole_coupling_size_MHz": 35.5, "highest_NQR_line_MHz": 5.85}, "O1": {"Vzz_1e21_V_per_m2": 11.4, "asymmetry": 0.55, "isotope": "17O", "quadrupole_coupling_size_MHz": 7.08, "highest_NQR_line_MHz": 2.02}, "O2": {"Vzz_1e21_V_per_m2": 12.6, "asymmetry": 0.73, "isotope": "17O", "quadrupole_coupling_size_MHz": 7.81, "highest_NQR_line_MHz": 2.16}, "O3": {"Vzz_1e21_V_per_m2": 9.84, "asymmetry": 0.49, "isotope": "17O", "quadrupole_coupling_size_MHz": 6.09, "highest_NQR_line_MHz": 1.75}, "O4": {"Vzz_1e21_V_per_m2": 11.0, "asymmetry": 0.36, "isotope": "17O", "quadrupole_coupling_size_MHz": 6.84, "highest_NQR_line_MHz": 2.0}, "O5": {"Vzz_1e21_V_per_m2": 11.5, "asymmetry": 0.35, "isotope": "17O", "quadrupole_coupling_size_MHz": 7.1, "highest_NQR_line_MHz": 2.08}, "O6": {"Vzz_1e21_V_per_m2": 10.7, "asymmetry": 0.51, "isotope": "17O", "quadrupole_coupling_size_MHz": 6.63, "highest_NQR_line_MHz": 1.9}, "O7": {"Vzz_1e21_V_per_m2": 11.6, "asymmetry": 0.87, "isotope": "17O", "quadrupole_coupling_size_MHz": 7.2, "highest_NQR_line_MHz": 1.95}, "O8": {"Vzz_1e21_V_per_m2": 11.0, "asymmetry": 0.64, "isotope": "17O", "quadrupole_coupling_size_MHz": 6.8, "highest_NQR_line_MHz": 1.91}, "H1": {"Vzz_1e21_V_per_m2": 4.35, "asymmetry": 0.05, "isotope": "2H", "quadrupole_coupling_size_MHz": 0.301, "highest_NQR_line_MHz": 0.23}, "H2": {"Vzz_1e21_V_per_m2": 4.04, "asymmetry": 0.07, "isotope": "2H", "quadrupole_coupling_size_MHz": 0.279, "highest_NQR_line_MHz": 0.215}}}, "structure": {"cell": {"a": 5.537, "b": 5.867, "c": 11.365, "alpha": 88, "beta": 79.7, "gamma": 75.77}, "sites": [["Na", "2i", -0.009, 0.8244, 0.6504], ["Na", "2i", 0.2617, 0.4203, 0.062], ["Sn", "1a", 0, 0, 0], ["Sn", "1f", 0.5, 0, 0.5], ["Ge", "2i", 0.1783, 0.2837, 0.7497], ["Ge", "2i", 0.3261, 0.5604, 0.3748], ["O", "2i", 0.1322, 0.5582, 0.2662], ["O", "2i", 0.1644, 0.0637, 0.1406], ["O", "2i", 0.1576, 0.2526, 0.903], ["O", "2i", 0.2467, 0.8323, 0.4466], ["O", "2i", 0.2802, 0.3219, 0.4627], ["O", "2i", 0.2945, 0.0249, 0.6687], ["O", "2i", 0.3135, 0.7388, 0.938], ["O", "2i", 0.3595, 0.496, 0.7079], ["H", "2i", 0.3414, 0.982, 0.1256], ["H", "2i", 0.3131, 0.7011, 0.8557]], "relaxed_in": "r²SCAN", "starting_structure": "a calculated one from the Materials Project"}, "ground_state": {"method": "r²SCAN", "program": "dft", "energy_above_hull_meV_per_atom": 0, "magnetic_order": "none"}, "notes_on_the_results": {"notes": ["Where the asymmetry is near 1, Vzz's sign and axis say little."]}, "run_times": {"this_property": ["r²SCAN single point with electric field gradients (30 atoms, 120 k-points): 16 s on 16 vCPUs (AMD EPYC)."]}}